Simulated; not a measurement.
{"property": "binding of a point defect to a dislocation", "host": "Ge", "host_structure": "diamond-cubic", "dislocation": "90° Shockley partial", "burgers_vector": "1/6⟨112⟩, 2.32 Å long", "line": "⟨110⟩", "glide_plane": "{111}", "form": "glide set, with the double-period reconstruction", "defect": "N in place of Ge", "series": ["Substitutes for Ge, and its vacancy, at the 90° Shockley partial (double period) in Ge, by defect", "N in place of Ge at the dislocations of Ge, by dislocation", "Substitutional N at the 90° Shockley partial (double period) in diamond-cubic elements, by host"], "definition": "The defect's energy in the perfect crystal less that at its best place found at the core, each over the same cell without it, so that a positive value means attraction. The defect is defined by the atoms added and removed, and may take any shape. The main value has the Fermi level at the middle of each method's own gap, and on each side the charge that HSE06 makes stable there, among those found. The cores' own bands keep their filling.", "cell": "A periodic cell of 576 atoms, 16.1 Å long along the line, has two straight dislocations of opposite sign, joined by a ribbon of intrinsic stacking fault. Each lies 20 Å from the nearest other, and the cell was strained to cancel its mean stress, except along the line. One dislocation takes the defect.", "method": "Plane-wave PAW DFT in our DFT code, at 0 K, with no vibrations or spin–orbit coupling. Every run has a cutoff of 330 eV (the middle of its fade, and below the program's default for many elements), with our DFT code's larger frozen core for Ge, and Gaussian smearing of 0.01 eV. r²SCAN relaxed the structures, at its own lattice. The values in HSE06 and a dielectric-dependent r²SCAN hybrid (5.6% exact exchange, which is 1/ε∞ in r²SCAN) are single points on those. Each supercell's energy follows our DFT code's search for lower electronic states, magnetic ones included. The reference is a perfect supercell of 576 atoms with the same length along the line. Forces are under 0.02 eV/Å, at the k-point (¼, ¼, ¼). Charged cells have Kumagai and Oba's correction, with r²SCAN's static permittivity (a mean of 17.7), and the two cells are aligned by the potential at the atoms farthest from the cores. A charge counts only where our own test finds its carriers bound to the defect, and not spread through the cell or along a core. A carrier that only a hybrid's own relaxation would trap is missed.", "search": "At the core the learned potential PET-MAD made 79 relaxations, from unlike sites and from random leaps. At each charge of the main search another learned potential relaxed 59 starts. DFT relaxed 16 structures: the lowest of those and some sites picked for their strain or bonding, and at other charges its own lowest and some with a bond opened. The perfect crystal was searched likewise, with 9 in DFT.", "known_errors": "This kind of calculation missed its small check against measurements. In Si, r²SCAN binds neutral O 44% and neutral B 90% more strongly than measured, and neutral Au 53% more weakly, though measurements average over sites. A weaker check of sites, mostly against images of nitride alloys, passed with 9 of 10: in eight cases in GaN, AlN and diamond (four from one experiment) r²SCAN puts the solute on the observed side of the core, as its size alone would, and in GaN it picks the dislocation that gathers more Al, but not the one that gathers more Mg. Binding energies in other hosts, and the charge levels, are unchecked. In 15 repeats, a cell with 1.8 times the atoms changed r²SCAN's binding by 0.025 eV (3%) on average, and by up to 0.08 eV (20%) for a charged dopant in GaAs. In 5, a longer line changed it by 0.016 eV (1%) on average. In 29 random cases, two searches from different seeds, one twice as wide and neither with exchanges of atoms, gave main values within 0.05 eV in 25. For a vacancy and an interstitial in SiC they differed by 0.6 and 0.7 eV (19 and 66%). In 6 cases the energy at some charge differed by over 0.1 eV, so the other charges and the levels are less sure. On 67 bindings in 14 semiconductors, r²SCAN in VASP differed by 0.024 eV (2%) on average, and at most by 0.18 eV (43%), for Cu in InP. That leaves out five in which VASP ended in another spin state, and those in which it gave no value. In 58 tests of r²SCAN, PBEsol and RPBE on small cells, these settings gave forces within 0.5% of those at 600 eV with the default cores.", "doubts": ["Some of these results are doubtful; see the notes after them."], "charge": {"at_the_core": -1, "in_the_perfect_crystal": -1}, "binding_energy_eV": {"r²SCAN": 1.28, "HSE06": 1.35, "dielectric-dependent r²SCAN hybrid": 1.32}, "agreement": "All find attraction. They span 0.07 eV, or 5% of their mean size.", "by_charge": {"+1": {"r²SCAN at the core": "4 Ge at 2.06–2.14 Å, 0.0 μB", "r²SCAN in the perfect crystal": "4 Ge at 2.13–2.14 Å, 0.0 μB", "binding_eV": {"r²SCAN": 1.02, "HSE06": 1.08}}, "0": {"r²SCAN at the core": "3 Ge at 1.92–1.94 Å, 1.0 μB", "r²SCAN in the perfect crystal": "4 Ge at 2.12–2.15 Å, 1.0 μB", "binding_eV": {"r²SCAN": 1.03, "HSE06": 1.11}}, "−1": {"r²SCAN at the core": "3 Ge at 1.89–1.92 Å, 0.0 μB", "r²SCAN in the perfect crystal": "3 Ge at 1.94 Å, 0.0 μB", "binding_eV": {"r²SCAN": 1.28, "HSE06": 1.35}}, "−3": {"r²SCAN at the core": "not calculated", "r²SCAN in the perfect crystal": "leaves electrons in a band"}}, "charge_levels": {"about": "Transitions between the charges that count, in eV above the perfect crystal's valence edge, so with no shallow, hydrogen-like ones. HSE06 has only the charges that r²SCAN makes stable, or nearly so, in or near its gap, at the core or in the crystal. The core's are given only within the window in which the clean core stays neutral, as judged by the clean array's bands and by opening a bond to trap two carriers.", "r²SCAN": {"crystal's_gap": 0.34, "in_the_perfect_crystal": {"+1/0": 0.11, "0/−1": 0.22}, "window": [0.02, 0.24], "at_the_core": "none found", "binding_eV_with_the_Fermi_level_at_the_window's_ends": [1.02, 1.28]}, "HSE06": {"crystal's_gap": 0.77, "in_the_perfect_crystal": {"+1/0": 0.34, "0/−1": 0.36}, "window": [0.04, 0.61], "at_the_core": {"+1/−1": 0.22}, "binding_eV_with_the_Fermi_level_at_the_window's_ends": [1.08, 1.35]}}, "by_place": {"about": "r²SCAN's binding at each unlike place that it relaxed, with the charge +1 there and in the perfect crystal. It leaves out 4 where the defect didn't hold that charge or the other dislocation changed, which may be lower.", "columns": ["x from the core's middle (Å)", "y", "the clean site's volume (% over the crystal's)", "nearest atoms", "binding (eV)"], "rows": [[-2.2, -3.9, -5.8, "4 Ge at 2.06–2.14 Å", 1.02], [1.2, -3.9, -5.1, "4 Ge at 2.05–2.14 Å", 0.85], [-9.2, 9.4, 0.2, "4 Ge at 2.13–2.14 Å", -0.02, "between the dislocations"]]}, "structures_in_r²SCAN": {"about": "Of the main states. Atoms are given in Å from the guest, with z along the line, and at the core y normal to {111}. The crystal's nearest neighbours are 2.46 Å apart. A Löwdin charge depends on its basis, and suits only a comparison of the two places.", "clean_core": {"period_ang": 8.03, "in_8.03_ang_of_line": {"rings_of_3_4_5_or_7_atoms": {"5": 4, "7": 8}, "atoms_without_their_four_usual_neighbours": {}}, "shortest_and_longest_bonds_ang": {"Ge–Ge": [2.4, 2.58]}, "least_and_greatest_bond_angle_deg": [94, 134]}, "at_the_core": {"ang_from_the_core's_middle": 4.5, "side": "the extra half-plane's (compressed)", "clean_site's_Voronoi_volume_percent_over_the_crystal's": -4.9, "clean_site's_neighbours": {"Ge": 4}, "electron's_potential_energy_at_the_clean_site_over_the_far_atoms'_eV": 0.14, "nearest_atoms": "3 Ge at 1.89–1.92 Å", "ang_off_its_site": 0.79, "host_atoms_that_moved_over_0.3_bonds": 0, "Lowdin_charge_e": -0.77, "moment_added_to_the_cell_muB": 0.0, "charge_correction_eV": 0.04, "atoms": ["N 0.00 0.00 0.00", "Ge -0.23 -1.84 0.37", "Ge -1.14 0.96 -1.19", "Ge 1.65 0.91 0.37", "Ge -1.30 1.40 2.44", "Ge 0.84 -2.91 -1.55", "Ge 3.01 0.35 -1.58", "Ge -0.34 0.32 -3.42", "Ge -0.85 3.40 -0.69", "Ge 1.43 3.39 0.25", "Ge 0.78 -2.74 2.46", "Ge -2.54 -2.75 0.47", "Ge 2.87 0.36 2.47", "Ge -3.57 0.39 -1.40", "Ge 3.12 -2.08 -1.59", "Ge -0.31 -2.10 -3.53", "Ge 1.88 1.22 -3.56", "Ge -3.55 0.40 2.53"]}, "in_the_perfect_crystal": {"nearest_atoms": "3 Ge at 1.94 Å", "ang_off_its_site": 0.91, "host_atoms_that_moved_over_0.3_bonds": 0, "Lowdin_charge_e": -0.76, "moment_added_to_the_cell_muB": 0.0, "charge_correction_eV": 0.04, "atoms": ["N 0.00 0.00 0.00", "Ge -1.61 -0.92 0.56", "Ge 0.33 1.83 0.56", "Ge 1.30 -0.92 -1.11", "Ge 1.48 -1.05 2.53", "Ge 0.40 -0.28 -3.30", "Ge -0.76 2.97 -1.33", "Ge -3.05 -0.28 -1.33", "Ge -0.69 2.81 2.66", "Ge -2.88 -0.29 2.66", "Ge -1.76 -3.45 0.73", "Ge 2.67 2.81 0.73", "Ge 1.53 -3.45 -1.15", "Ge 3.76 -0.29 -1.15", "Ge -3.07 2.17 -1.33", "Ge 0.40 2.17 -3.33", "Ge -1.91 -1.10 -3.33"]}}, "notes_on_the_results": {"doubts": ["Our DFT code warned of gap_may_close in HSE06 and the dielectric-dependent r²SCAN hybrid."]}, "run_times": ["r²SCAN relaxation of the host alone in the dipole's cell, with a search for lower electronic states, in our DFT code (576 atoms): 376 s on 32 vCPUs (AMD EPYC).", "a search of a defect's sites and shapes, with the learned potential PET-MAD, 2 runs (576 atoms): 235 to 380 s each on 16 vCPUs (AMD EPYC).", "r²SCAN relaxation of the defect in the dipole's cell, with a search for lower electronic states, in our DFT code, 16 runs (576 atoms): 30 to 68 s each on one H100.", "relaxations with a learned potential, and not DFT, 8 runs (576 atoms): 5 to 13 s each on one shared H100.", "r²SCAN relaxation of the host after the guest has left, in the dipole's cell, with a search for lower electronic states, in our DFT code (576 atoms): 61 s on one H100.", "HSE06 single point of the defect in the dipole's cell, with a search for lower electronic states, in our DFT code, 3 runs (576 atoms): 52 to 59 s each on one H100.", "HSE06 single point of the host alone in the dipole's cell, with a search for lower electronic states, in our DFT code (576 atoms): 48 s on one H200.", "r²SCAN relaxation of carriers that the clean core traps, in the dipole's cell, with a search for lower electronic states, in our DFT code, 2 runs (576 atoms): 417 to 443 s each on 32 vCPUs (AMD EPYC).", "dielectric-dependent r²SCAN hybrid single point of the defect in the dipole's cell, with a search for lower electronic states, in our DFT code (576 atoms): 69 s on one H100.", "dielectric-dependent r²SCAN hybrid single point of the host alone in the dipole's cell, with a search for lower electronic states, in our DFT code (576 atoms): 61 s on one H200.", "r²SCAN relaxation of the host alone in the perfect supercell, with a search for lower electronic states, in our DFT code (576 atoms): 359 s on 32 vCPUs (AMD EPYC).", "r²SCAN relaxation of the defect in the perfect supercell, with a search for lower electronic states, in our DFT code, 9 runs (576 atoms): 29 to 76 s each on one H100.", "HSE06 single point of the defect in the perfect supercell, with a search for lower electronic states, in our DFT code, 3 runs (576 atoms): 48 to 54 s each on one H100.", "HSE06 single point of the host alone in the perfect supercell, with a search for lower electronic states, in our DFT code (576 atoms): 46 s on one H200.", "dielectric-dependent r²SCAN hybrid single point of the defect in the perfect supercell, with a search for lower electronic states, in our DFT code (576 atoms): 67 s on one H100.", "dielectric-dependent r²SCAN hybrid single point of the host alone in the perfect supercell, with a search for lower electronic states, in our DFT code (576 atoms): 62 s on one H200."]}